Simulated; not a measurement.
{"series": "the step the O vacancy + H₂ → 2 H on its cations, at the O vacancy of amorphous InGaZn₄O₇ in a stack of amorphous Al₂O₃ on amorphous InGaZn₄O₇, by its depth at interface 2, amorphous InGaZn₄O₇ over amorphous Al₂O₃", "what_changes": "its depth, and with it the local bonds and strain, which differ from site to site", "about": "These values are gathered from the members' own records, and the series may have further members that aren't given here. A pair of members is compared in the methods that have both. The methods disagree on it if two put it in opposite orders, each by more than any stated margin, and it's otherwise too close to tell if one is within that margin. Signs are counted likewise. A percentage is null where the mean size is within the margin. Agreement between methods doesn't show that they're right.", "quantities": [{"quantity": "the barrier from the start, in eV", "methods_and_checks": ["Plane-wave PAW DFT, with waves that fade out about a cutoff of 510 eV and end at 561, the one k-point (¼, ¼, ¼) and 0.01 eV of Gaussian smearing. A learned potential proposed each route, and r²SCAN and HSE06 each relaxed its ends and its elastic band, unless a member's note says otherwise. The other hybrids are single points on HSE06's path, and the other functionals on r²SCAN's. Each member has its own lowest route, so the partner atoms can differ, as well as what the series changes. A route has a start and an end. Each is this route's own local minimum, with the reactants or the products side by side, and their lowest form can lie well under it. A site alone was relaxed once from the clean stack's structure, with no search for lower forms. Against 10 measured activation energies of H₂'s reaction with dangling bonds and of the H's loss, with zero-point terms, HSE06 was 0.35 eV off on average (16% of their size). That missed our marks, but beat predicting no change between like cases. The others' mean misses were: HISS 0.36 eV (17%), r²SCAN 0.39 eV (18%). At the Si and Ge of a channel, its barriers counted from H₂ in the gas were on average 0.33 eV too low (21%), and its energies to free an H atom 0.48 eV too high (18%). Some of the measured barriers count from H₂ dissolved in the oxide, which could move that first error by 0.1 eV (6%) either way. Those are all in Si, SiGe, SiC or SiO₂, and no other material's, passivant's or step's energy was checked."], "members": [{"member": "at a depth of 0.2 Å (O113, which was bonded to one Al, one In and one Zn)", "note": "In HSE06 the program warned that an end may lie above its minimum, which would make the barrier from it too low. In HSE06 the path dips at least 0.06 eV under its end on that side of the top, so the barrier from that dip is higher. The two paths differ in whether In21–O271, In21–O108, Zn60–O253 and Al173–O201 change, so some of the functionals' spread may come from that.", "HSE06": 0.75, "HISS": 0.83, "r²SCAN": 0.87, "r²SCAN+rVV10": 0.85, "RPBE": 0.8}, {"member": "at a depth of 1.4 Å (O226, which was bonded to two In and two Zn)", "note": "In r²SCAN another route's start, with the reactants placed otherwise, lies 0.43 eV under this one's, so the barrier from there is that much higher. The two paths differ in whether Zn59–H275 changes, so some of the functionals' spread may come from that.", "HSE06": 0.53, "HISS": 0.45, "r²SCAN": 0.53, "r²SCAN+rVV10": 0.56, "RPBE": 0.83}, {"member": "at a depth of 2.6 Å (O139, which was bonded to three In)", "note": "The two paths differ in whether In21–Zn44, In21–O271, Zn42–O224, In20–O113, In21–O108, Zn44–O120 and In12–O108 change, so some of the functionals' spread may come from that. HSE06's start relaxed to another structure than r²SCAN's, with an atom over 0.7 Å away, so their reaction energies and the barriers from there can't be compared.", "HSE06": 1.12, "HISS": 1.35}, {"member": "at a depth of 6.7 Å (O71, which was bonded to one Ga, one In and one Zn)", "note": "In r²SCAN another route's end, with the products placed otherwise, lies 0.29 eV under this one's, so the barrier from there is that much higher.", "HSE06": 0.82, "HISS": 0.91, "r²SCAN": 0.76, "r²SCAN+rVV10": 0.76, "RPBE": 0.76}], "agreement": {"margin": 0.05, "all methods": {"on_each_member's_sign": {"agree": 4, "disagree": 0}, "on_each_pair's_order": {"agree": 3, "disagree": 2, "too_close_to_tell": 1}}, "HISS against HSE06": {"on_each_member's_sign": {"agree": 4, "disagree": 0}, "on_each_pair's_order": {"agree": 6, "disagree": 0}, "mean_difference": 0.08, "mean_absolute_difference_as_percent_of_the_mean_size": 14.9, "mean_absolute_difference_in_changes_between_members_as_percent_of_their_mean_size": 51.1}, "r²SCAN against HSE06": {"on_each_member's_sign": {"agree": 3, "disagree": 0}, "on_each_pair's_order": {"agree": 2, "disagree": 1}, "mean_difference": 0.02, "mean_absolute_difference_as_percent_of_the_mean_size": 8.6, "mean_absolute_difference_in_changes_between_members_as_percent_of_their_mean_size": 62.1}, "r²SCAN+rVV10 against HSE06": {"on_each_member's_sign": {"agree": 3, "disagree": 0}, "on_each_pair's_order": {"agree": 2, "disagree": 1}, "mean_difference": 0.0233, "mean_absolute_difference_as_percent_of_the_mean_size": 9.0, "mean_absolute_difference_in_changes_between_members_as_percent_of_their_mean_size": 55.2}, "RPBE against HSE06": {"on_each_member's_sign": {"agree": 3, "disagree": 0}, "on_each_pair's_order": {"agree": 0, "disagree": 1, "too_close_to_tell": 2}, "mean_difference": 0.0967, "mean_absolute_difference_as_percent_of_the_mean_size": 19.5, "mean_absolute_difference_in_changes_between_members_as_percent_of_their_mean_size": 124.1}}}, {"quantity": "the reverse barrier, in eV", "methods_and_checks": ["Plane-wave PAW DFT, with waves that fade out about a cutoff of 510 eV and end at 561, the one k-point (¼, ¼, ¼) and 0.01 eV of Gaussian smearing. A learned potential proposed each route, and r²SCAN and HSE06 each relaxed its ends and its elastic band, unless a member's note says otherwise. The other hybrids are single points on HSE06's path, and the other functionals on r²SCAN's. Each member has its own lowest route, so the partner atoms can differ, as well as what the series changes. A route has a start and an end. Each is this route's own local minimum, with the reactants or the products side by side, and their lowest form can lie well under it. A site alone was relaxed once from the clean stack's structure, with no search for lower forms. Against 10 measured activation energies of H₂'s reaction with dangling bonds and of the H's loss, with zero-point terms, HSE06 was 0.35 eV off on average (16% of their size). That missed our marks, but beat predicting no change between like cases. The others' mean misses were: HISS 0.36 eV (17%), r²SCAN 0.39 eV (18%). At the Si and Ge of a channel, its barriers counted from H₂ in the gas were on average 0.33 eV too low (21%), and its energies to free an H atom 0.48 eV too high (18%). Some of the measured barriers count from H₂ dissolved in the oxide, which could move that first error by 0.1 eV (6%) either way. Those are all in Si, SiGe, SiC or SiO₂, and no other material's, passivant's or step's energy was checked."], "members": [{"member": "at a depth of 0.2 Å (O113, which was bonded to one Al, one In and one Zn)", "note": "In HSE06 the program warned that an end may lie above its minimum, which would make the barrier from it too low. In HSE06 the path dips at least 0.06 eV under its end on that side of the top, so the barrier from that dip is higher. The two paths differ in whether In21–O271, In21–O108, Zn60–O253 and Al173–O201 change, so some of the functionals' spread may come from that.", "HSE06": 0.71, "HISS": 0.75, "r²SCAN": 1.06, "r²SCAN+rVV10": 1.05, "RPBE": 0.93}, {"member": "at a depth of 1.4 Å (O226, which was bonded to two In and two Zn)", "note": "In r²SCAN another route's start, with the reactants placed otherwise, lies 0.43 eV under this one's, so the barrier from there is that much higher. The two paths differ in whether Zn59–H275 changes, so some of the functionals' spread may come from that.", "HSE06": 1.29, "HISS": 1.5, "r²SCAN": 1.22, "r²SCAN+rVV10": 1.21, "RPBE": 1.15}, {"member": "at a depth of 2.6 Å (O139, which was bonded to three In)", "note": "The two paths differ in whether In21–Zn44, In21–O271, Zn42–O224, In20–O113, In21–O108, Zn44–O120 and In12–O108 change, so some of the functionals' spread may come from that. HSE06's start relaxed to another structure than r²SCAN's, with an atom over 0.7 Å away, so their reaction energies and the barriers from there can't be compared.", "HSE06": 1.31, "HISS": 1.55, "r²SCAN": 1.2, "r²SCAN+rVV10": 1.2, "RPBE": 1.09}, {"member": "at a depth of 6.7 Å (O71, which was bonded to one Ga, one In and one Zn)", "note": "In r²SCAN another route's end, with the products placed otherwise, lies 0.29 eV under this one's, so the barrier from there is that much higher.", "HSE06": 0.97, "HISS": 1.19, "r²SCAN": 0.88, "r²SCAN+rVV10": 0.86, "RPBE": 0.69}], "agreement": {"margin": 0.05, "all methods": {"on_each_member's_sign": {"agree": 4, "disagree": 0}, "on_each_pair's_order": {"agree": 4, "disagree": 1, "too_close_to_tell": 1}}, "HISS against HSE06": {"on_each_member's_sign": {"agree": 4, "disagree": 0}, "on_each_pair's_order": {"agree": 5, "disagree": 0, "too_close_to_tell": 1}, "mean_difference": 0.177, "mean_absolute_difference_as_percent_of_the_mean_size": 16.6, "mean_absolute_difference_in_changes_between_members_as_percent_of_their_mean_size": 28.8}, "r²SCAN against HSE06": {"on_each_member's_sign": {"agree": 4, "disagree": 0}, "on_each_pair's_order": {"agree": 4, "disagree": 1, "too_close_to_tell": 1}, "mean_difference": 0.02, "mean_absolute_difference_as_percent_of_the_mean_size": 14.5, "mean_absolute_difference_in_changes_between_members_as_percent_of_their_mean_size": 66.0}, "r²SCAN+rVV10 against HSE06": {"on_each_member's_sign": {"agree": 4, "disagree": 0}, "on_each_pair's_order": {"agree": 4, "disagree": 1, "too_close_to_tell": 1}, "mean_difference": 0.01, "mean_absolute_difference_as_percent_of_the_mean_size": 15.0, "mean_absolute_difference_in_changes_between_members_as_percent_of_their_mean_size": 65.1}, "RPBE against HSE06": {"on_each_member's_sign": {"agree": 4, "disagree": 0}, "on_each_pair's_order": {"agree": 4, "disagree": 1, "too_close_to_tell": 1}, "mean_difference": -0.105, "mean_absolute_difference_as_percent_of_the_mean_size": 20.1, "mean_absolute_difference_in_changes_between_members_as_percent_of_their_mean_size": 74.5}}}, {"quantity": "the reaction energy, in eV", "methods_and_checks": ["Plane-wave PAW DFT, with waves that fade out about a cutoff of 510 eV and end at 561, the one k-point (¼, ¼, ¼) and 0.01 eV of Gaussian smearing. A learned potential proposed each route, and r²SCAN and HSE06 each relaxed its ends and its elastic band, unless a member's note says otherwise. The other hybrids are single points on HSE06's path, and the other functionals on r²SCAN's. Each member has its own lowest route, so the partner atoms can differ, as well as what the series changes. A route has a start and an end. Each is this route's own local minimum, with the reactants or the products side by side, and their lowest form can lie well under it. A site alone was relaxed once from the clean stack's structure, with no search for lower forms. Against 10 measured activation energies of H₂'s reaction with dangling bonds and of the H's loss, with zero-point terms, HSE06 was 0.35 eV off on average (16% of their size). That missed our marks, but beat predicting no change between like cases. The others' mean misses were: HISS 0.36 eV (17%), r²SCAN 0.39 eV (18%). At the Si and Ge of a channel, its barriers counted from H₂ in the gas were on average 0.33 eV too low (21%), and its energies to free an H atom 0.48 eV too high (18%). Some of the measured barriers count from H₂ dissolved in the oxide, which could move that first error by 0.1 eV (6%) either way. Those are all in Si, SiGe, SiC or SiO₂, and no other material's, passivant's or step's energy was checked."], "members": [{"member": "at a depth of 0.2 Å (O113, which was bonded to one Al, one In and one Zn)", "note": "In HSE06 the program warned that an end may lie above its minimum, which would make the barrier from it too low. In HSE06 the path dips at least 0.06 eV under its end on that side of the top, so the barrier from that dip is higher. The two paths differ in whether In21–O271, In21–O108, Zn60–O253 and Al173–O201 change, so some of the functionals' spread may come from that.", "HSE06": 0.04, "HISS": 0.07, "r²SCAN": -0.2, "r²SCAN+rVV10": -0.2, "RPBE": -0.13}, {"member": "at a depth of 1.4 Å (O226, which was bonded to two In and two Zn)", "note": "In r²SCAN another route's start, with the reactants placed otherwise, lies 0.43 eV under this one's, so the barrier from there is that much higher. The two paths differ in whether Zn59–H275 changes, so some of the functionals' spread may come from that.", "HSE06": -0.76, "HISS": -1.04, "r²SCAN": -0.69, "r²SCAN+rVV10": -0.64, "RPBE": -0.32}, {"member": "at a depth of 2.6 Å (O139, which was bonded to three In)", "note": "The two paths differ in whether In21–Zn44, In21–O271, Zn42–O224, In20–O113, In21–O108, Zn44–O120 and In12–O108 change, so some of the functionals' spread may come from that. HSE06's start relaxed to another structure than r²SCAN's, with an atom over 0.7 Å away, so their reaction energies and the barriers from there can't be compared.", "HSE06": -0.2, "HISS": -0.2}, {"member": "at a depth of 6.7 Å (O71, which was bonded to one Ga, one In and one Zn)", "note": "In r²SCAN another route's end, with the products placed otherwise, lies 0.29 eV under this one's, so the barrier from there is that much higher.", "HSE06": -0.15, "HISS": -0.29, "r²SCAN": -0.12, "r²SCAN+rVV10": -0.1, "RPBE": 0.06}], "agreement": {"margin": 0.05, "all methods": {"on_each_member's_sign": {"agree": 2, "disagree": 2}, "on_each_pair's_order": {"agree": 4, "disagree": 1, "too_close_to_tell": 1}}, "HISS against HSE06": {"on_each_member's_sign": {"agree": 3, "disagree": 0, "too_close_to_tell": 1}, "on_each_pair's_order": {"agree": 5, "disagree": 0, "too_close_to_tell": 1}, "mean_difference": -0.0975, "mean_absolute_difference_as_percent_of_the_mean_size": 39.1, "mean_absolute_difference_in_changes_between_members_as_percent_of_their_mean_size": 43.7}, "r²SCAN against HSE06": {"on_each_member's_sign": {"agree": 2, "disagree": 0, "too_close_to_tell": 1}, "on_each_pair's_order": {"agree": 2, "disagree": 1}, "mean_difference": -0.0467, "mean_absolute_difference_as_percent_of_the_mean_size": 35.8, "mean_absolute_difference_in_changes_between_members_as_percent_of_their_mean_size": 38.8}, "r²SCAN+rVV10 against HSE06": {"on_each_member's_sign": {"agree": 2, "disagree": 0, "too_close_to_tell": 1}, "on_each_pair's_order": {"agree": 2, "disagree": 1}, "mean_difference": -0.0233, "mean_absolute_difference_as_percent_of_the_mean_size": 43.2, "mean_absolute_difference_in_changes_between_members_as_percent_of_their_mean_size": 45.0}, "RPBE against HSE06": {"on_each_member's_sign": {"agree": 1, "disagree": 1, "too_close_to_tell": 1}, "on_each_pair's_order": {"agree": 2, "disagree": 1}, "mean_difference": 0.16, "mean_absolute_difference_as_percent_of_the_mean_size": 86.3, "mean_absolute_difference_in_changes_between_members_as_percent_of_their_mean_size": 76.2}}}, {"quantity": "the top's height over the separated reactants, with the site neutral, any molecule in the gas and any carrier at the band edge of amorphous InGaZn₄O₇, in eV", "methods_and_checks": ["Plane-wave PAW DFT, with waves that fade out about a cutoff of 510 eV and end at 561, the one k-point (¼, ¼, ¼) and 0.01 eV of Gaussian smearing. A learned potential proposed each route, and r²SCAN and HSE06 each relaxed its ends and its elastic band, unless a member's note says otherwise. The other hybrids are single points on HSE06's path, and the other functionals on r²SCAN's. Each member has its own lowest route, so the partner atoms can differ, as well as what the series changes. A route has a start and an end. Each is this route's own local minimum, with the reactants or the products side by side, and their lowest form can lie well under it. A site alone was relaxed once from the clean stack's structure, with no search for lower forms. Against 10 measured activation energies of H₂'s reaction with dangling bonds and of the H's loss, with zero-point terms, HSE06 was 0.35 eV off on average (16% of their size). That missed our marks, but beat predicting no change between like cases. The others' mean misses were: HISS 0.36 eV (17%), r²SCAN 0.39 eV (18%). At the Si and Ge of a channel, its barriers counted from H₂ in the gas were on average 0.33 eV too low (21%), and its energies to free an H atom 0.48 eV too high (18%). Some of the measured barriers count from H₂ dissolved in the oxide, which could move that first error by 0.1 eV (6%) either way. Those are all in Si, SiGe, SiC or SiO₂, and no other material's, passivant's or step's energy was checked."], "members": [{"member": "at a depth of 0.2 Å (O113, which was bonded to one Al, one In and one Zn)", "note": "In HSE06 the program warned that an end may lie above its minimum, which would make the barrier from it too low. In HSE06 the path dips at least 0.06 eV under its end on that side of the top, so the barrier from that dip is higher. The two paths differ in whether In21–O271, In21–O108, Zn60–O253 and Al173–O201 change, so some of the functionals' spread may come from that.", "HSE06": 1.08, "HISS": 1.14, "r²SCAN": 1.18, "r²SCAN+rVV10": 1.04, "RPBE": 1.49}, {"member": "at a depth of 1.4 Å (O226, which was bonded to two In and two Zn)", "note": "In r²SCAN another route's start, with the reactants placed otherwise, lies 0.43 eV under this one's, so the barrier from there is that much higher. The two paths differ in whether Zn59–H275 changes, so some of the functionals' spread may come from that.", "HSE06": 1.51, "HISS": 1.41, "r²SCAN": 1.42, "r²SCAN+rVV10": 1.31, "RPBE": 2.25}, {"member": "at a depth of 2.6 Å (O139, which was bonded to three In)", "note": "The two paths differ in whether In21–Zn44, In21–O271, Zn42–O224, In20–O113, In21–O108, Zn44–O120 and In12–O108 change, so some of the functionals' spread may come from that. HSE06's start relaxed to another structure than r²SCAN's, with an atom over 0.7 Å away, so their reaction energies and the barriers from there can't be compared.", "HSE06": 1.82, "HISS": 1.76, "r²SCAN": 1.68, "r²SCAN+rVV10": 1.59, "RPBE": 2.32}, {"member": "at a depth of 6.7 Å (O71, which was bonded to one Ga, one In and one Zn)", "note": "In r²SCAN another route's end, with the products placed otherwise, lies 0.29 eV under this one's, so the barrier from there is that much higher.", "HSE06": 1.58, "HISS": 1.61, "r²SCAN": 1.4, "r²SCAN+rVV10": 1.28, "RPBE": 1.95}], "agreement": {"margin": 0.05, "all methods": {"on_each_member's_sign": {"agree": 4, "disagree": 0}, "on_each_pair's_order": {"agree": 5, "disagree": 1}}, "HISS against HSE06": {"on_each_member's_sign": {"agree": 4, "disagree": 0}, "on_each_pair's_order": {"agree": 6, "disagree": 0}, "mean_difference": -0.0175, "mean_absolute_difference_as_percent_of_the_mean_size": 4.2, "mean_absolute_difference_in_changes_between_members_as_percent_of_their_mean_size": 24.9}, "r²SCAN against HSE06": {"on_each_member's_sign": {"agree": 4, "disagree": 0}, "on_each_pair's_order": {"agree": 5, "disagree": 0, "too_close_to_tell": 1}, "mean_difference": -0.0775, "mean_absolute_difference_as_percent_of_the_mean_size": 8.5, "mean_absolute_difference_in_changes_between_members_as_percent_of_their_mean_size": 38.9}, "r²SCAN+rVV10 against HSE06": {"on_each_member's_sign": {"agree": 4, "disagree": 0}, "on_each_pair's_order": {"agree": 5, "disagree": 0, "too_close_to_tell": 1}, "mean_difference": -0.193, "mean_absolute_difference_as_percent_of_the_mean_size": 12.9, "mean_absolute_difference_in_changes_between_members_as_percent_of_their_mean_size": 35.4}, "RPBE against HSE06": {"on_each_member's_sign": {"agree": 4, "disagree": 0}, "on_each_pair's_order": {"agree": 5, "disagree": 1}, "mean_difference": 0.505, "mean_absolute_difference_as_percent_of_the_mean_size": 33.7, "mean_absolute_difference_in_changes_between_members_as_percent_of_their_mean_size": 52.4}}}]}